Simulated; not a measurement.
{"formula": "Ag2AlBS4", "space_group": "I-4", "property": "relaxed structure and formation energy", "method": {"name": "r²SCAN", "program": "dft", "known_error": "On compounds other than oxides and halides in our tests, it missed measured formation enthalpies by 0.06 eV per atom and volumes by 1.6% on average. Its competing phases and elements may have used any of our builds. Put on one zero, their energies agreed within 0.13 meV per atom in nine of ten, but about one magnetic run in fifty ended in another state."}, "notes": ["A learned potential took the relaxation's first steps, and DFT finished it. No distortion of lower symmetry was looked for, except any that an order of spins or orbitals brings, so the crystal may be unstable against one.", "The hull is built from a list of measured and predicted phases of these elements, in the same method. Most of those were relaxed by a learned potential and then loosely by DFT, which in a few left the potential's cell as it was.", "In our tests the cohesive energies of 22 transition metals missed by 0.4 eV per atom on average, and a compound carries its elements' errors in proportion.", "A label such as Ag1 counts that element's sites, in the structure's order.", "Our list of phases has no other structure of this formula, so none was compared.", "r²SCAN puts Cu's and Ag's filled d levels too high, so such a compound's gap is typically 0.6 to 1.1 eV too narrow, and can close."], "structure": {"cell": {"a": 5.59, "c": 9.546}, "sites": [["Ag", "2a", 0, 0, 0], ["Ag", "2c", 0, 0.5, 0.25], ["Al", "2b", 0, 0, 0.5], ["B", "2d", 0, 0.5, 0.75], ["S", "8g", 0.1821, 0.2784, 0.6353]], "relaxed_in": "r²SCAN", "before_relaxation": {"source": "a calculated one from the Alexandria database", "space_group": "I-4", "cell": {"a": 5.604, "c": 9.673}, "sites": [["Ag", "2a", 0, 0, 0], ["Ag", "2c", 0, 0.5, 0.25], ["Al", "2b", 0, 0, 0.5], ["B", "2d", 0, 0.5, 0.75], ["S", "8g", 0.1819, 0.2792, 0.6359]]}}, "values": {"formation_energy_eV_per_atom": -0.614, "energy_above_hull_meV_per_atom": 28, "cohesive_energy_eV_per_atom": 4.03, "band_gap_eV": 2.56, "gap_is_direct": false, "least_direct_gap_eV": 2.74, "density_g_per_cm3": 4.25, "volume_Å3_per_atom": 18.64, "magnetic_order": "none", "dimensions_of_bonding": 3, "is_polar": false, "nearest_neighbours_Å": {"B–S": 1.94, "Al–S": 2.26, "Ag–S": 2.52}, "neighbours": {"Ag1": "4 S at 2.52 Å [AgS₄ tetrahedron, angles 105 to 118°]", "Ag2": "4 S at 2.60 Å [AgS₄, with angles of 100 and 130°]", "Al": "4 S at 2.26 Å [AlS₄ tetrahedron]", "B": "4 S at 1.94 Å", "S": "1 B at 1.94 Å, 1 Al at 2.26 Å and 2 Ag at 2.52 and 2.60 Å"}, "shortest_distances_of_other_pairs_Å": {"Ag–Ag": 3.68, "Ag–Al": 3.68}, "lowest_mixture_of_other_formulas": [{"formula": "AgAlS2", "space_group": "I-42d", "share_of_atoms": 0.5, "formation_energy_eV_per_atom": -0.913, "structure_is_from": "the Materials Project"}, {"formula": "AgBS2", "space_group": "R3c", "share_of_atoms": 0.5, "formation_energy_eV_per_atom": -0.371, "structure_is_by_analogy": true}], "energy_above_that_mixture_meV_per_atom": 28}, "notes_on_the_results": {"notes": ["Through its 4 S, each Ag shares corners with 4 Ag (Ag–S–Ag 92°), 4 Al and 4 B. Through its 4 S, Al shares corners with 8 Ag and 4 B. Through its 4 S, B shares corners with 8 Ag and 4 Al.", "The formation energy is relative to fcc Ag, fcc Al, α-rhombohedral B and orthorhombic S₈.", "No moments survive from a start with parallel spins.", "The band gap is indirect, from a point near k = (0.58, 0.03, 0.01) to Γ. The least direct gap lies at Γ. Here k is in the reciprocal axes of the conventional cell."]}, "run_times": {"relaxation_and_ground_state": ["The learned potential PET-MAD, first guess at the structure, which DFT may not use (8 atoms): 11 s on 4 vCPUs (AMD EPYC).", "r²SCAN single point, 2 runs (8 atoms): 6 s (245 k-points) and 8 s (4×4×4 k-mesh, spin-polarised) on 4 vCPUs (AMD EPYC).", "r²SCAN relaxation (8 atoms, 4×4×4 k-mesh, 4 steps): 9 s on 4 vCPUs (AMD EPYC).", "r²SCAN single point with band energies, 3 runs (8 atoms, 4×4×4 k-mesh): from 8 s (bands at 15 k-points) to 13 s (bands at 81 k-points) on 4 vCPUs (AMD EPYC), summing to 30 s.", "Together these used 4.3 vCPU-minutes."]}}